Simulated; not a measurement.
{"formula": "CaAg2", "space_group": "Fd-3m", "property": "optical response and colour of a metal", "method": {"name": "r²SCAN", "program": "dft", "known_error": "In our tests on 21 metals, its reflectance near 633 nm missed the measured one by 4 percentage points in the median, but by 19 to 28 in copper, TiN and AuAl₂, and in an earlier test by 38 in VN."}, "notes": ["The spectrum is that of independent particles, without local fields or spin–orbit coupling. The free electrons' damping isn't calculated, but taken as 0.1 eV. The transitions between bands are smeared by 0.1 eV, and their lifetimes, which would smooth peaks and dips, are left out.", "A reflectance is a flat surface's at normal incidence, and the colour is that of its mirror reflection in daylight. They and ε are means over polarisations. The film is free-standing and has that mean ε, and the sunlight is AM1.5G. The sphere is far smaller than the wavelength, and a value for a range is a mean over photon energy.", "r²SCAN puts the filled d bands of Ag too high, so any transitions from them begin too low, in a true metal by some tenths of an eV.", "The lowest plasmon is taken as the first energy at which ε₁ rises through zero with an ε₂ under 2, or under 5 if that zero is sharp. The strongest peak of energy loss can lie far higher. Over 8 eV ε₁ often grazes zero, so the plasmon can be many eV wide, and another zero could have counted. Its energy hasn't been tested against measurement."], "caution": "The crystal's structure or ground state is in some doubt; see the notes after the results.", "structure": {"origin_choice": 2, "cell": {"a": 8.096}, "sites": [["Ca", "8a", 0.125, 0.125, 0.125], ["Ag", "16d", 0.5, 0.5, 0.5]], "relaxed_in": "r²SCAN", "starting_structure": "a calculated one from the Open Quantum Materials Database"}, "values": {"unscreened_plasma_energy_of_free_electrons_eV": 5.22, "lowest_plasmon_eV": 8.59, "interband_onset_eV": null, "reflectance_percent": {"450 nm": 64, "550 nm": 82, "633 nm": 86, "650 nm": 86}, "permittivity_at_633_nm": {"ε1": -12, "ε2": 3.8}, "interband_ε2": {"0.5 eV": 150, "0.75 eV": 42, "1 eV": 13, "1.25 eV": 6.6, "1.5 eV": 5.0, "2 eV": 3.2, "3 eV": 2.2, "5 eV": 4.7}, "plasmonic_quality_−ε1/ε2_at_633_nm": 3.3, "colour_CIELAB": {"L*": 92, "a*": -2, "b*": 13, "C*": 13}, "sunlight_absorbed_by_an_opaque_piece_percent": 17, "daylight_through_a_10_nm_film_percent": 60, "absorption_of_a_small_sphere_in_water_um2_per_um3": {"400 to 700 nm": 61, "700 to 1350 nm": 1.9}, "mean_interband_ε2_from_800_to_2500_nm": 30}, "ground_state": {"method": "r²SCAN", "program": "dft", "energy_above_hull_meV_per_atom": 34, "magnetic_order": "none"}, "notes_on_the_results": {"notes": ["The mean ε₁ first rises through zero at 3.60 eV, but with an ε₂ of 2.9 that is too damped to count as a plasmon. With such a loss a zero counts only if its width is under a fifth of its energy, and this one's width is 2.77 eV. The lowest zero that is sharp, or has little loss, is the plasmon at 8.59 eV.", "Up to 8 eV, the mean ε₂ of the transitions between bands has a local peak of 4.7 at 5.0 eV. It is already over 1 at 0.3 eV, the lowest energy that is looked at, so no onset is given. A clear window, in which it stays under 1 just above the plasmon, is looked for only where the plasmon lies under 5 eV.", "Between 0.5 and 5 eV, a small sphere of it in water absorbs with its most prominent peak at 2.93 eV, where its cross-section for each volume is 127 μm² per μm³ and ε is −3.0 + 2.4i. The sphere's plasmon needs ε₁ near −3.5 and a small ε₂.", "The remaining notes are on the crystal's structure and ground state.", "The crystal lies 34 meV per atom above another structure of this formula, one from the Materials Project in space group Imma."]}, "run_times": {"this_property": ["r²SCAN single point with independent-particle optics (6 atoms, 432 k-points, 98 bands, k·p interpolation between the k-points): 40 s on 4 vCPUs (Intel Xeon)."]}}